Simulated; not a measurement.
{"series": "Guests put into the same voids of amorphous Cu₅₀Zr₅₀, in which only the guest changes", "guest": "Li", "host": "amorphous Cu₅₀Zr₅₀", "what": "One extra Li atom, put in turn into each cell's roomiest void and the roomiest that lies 4.5 Å or more from that, and the lowest way that was found out of the place in which it comes to rest. That can be the site of a host atom, which it has pushed away. These are single hops, often uphill or with neighbours moving too, and not a path across the film.", "method": "Plane-wave PAW DFT in our DFT code, in neutral cells at the host's own lattice, with a Gaussian smearing of 0.1 eV and no vibrational terms. r²SCAN relaxed the atoms to about 0.025 eV/Å, and ran climbing-image elastic bands to 0.06, at the one k-point (¼, ¼, ¼) and without the program's default test that a top has only one unstable direction. Its energies are single points with a search for lower electronic states, on a shifted 2×2×2 mesh, with a smooth cutoff centred on 510 eV, and are extrapolated to no smearing. PBEsol and RPBE have the same structures, scaled to the host's volume in that functional, with no relaxation or search of their own, so a very low barrier can come out negative. They start from r²SCAN's state, or for a foreign guest from V to Ni afresh, with a moment on it.", "search": "The learned potential PET-MAD-S 1.6 let the guest fall, up to six times, to any lower state that it found within 2 Å or behind a barrier under 0.3 eV. It then pulled it in up to 16 directions until it rested in a well 2 Å or more away, and relaxed up to six of those paths. r²SCAN ran up to four of the lowest. From r²SCAN's start, another learned potential then made bands to up to 32 points around the guest, and r²SCAN ran up to three of the lowest. Where r²SCAN met a lower start, both searches proposed again from there, for up to six rounds in all. r²SCAN's lowest band from the last start that moves the guest 1.8 Å or more is given, with any that ends in a well preferred.", "definitions": "The solution energy is the cell's with the guest, less the host's and that of an atom of the guest's element. Where the host relaxed to a lower state once the guest was taken out, that state is the reference (host_settled_by_eV). The barrier is the path's top over its start, and the top over the element is the sum of those two. Any settling of the glass along the path counts in its top and end. An element's reference is its crystal, relaxed in each functional: body-centred cubic Li. A rate is (kT/h) exp(−barrier/kT), with that prefactor assumed, for a guest that is already at the start. It ignores the hop back, and so is no rate of diffusion. Neighbours lie within 0.45 Å of the sum of the two covalent radii. Charges and volumes are Bader's, and are null where the program warned of unstable basins at or beside the guest, and for Be, whose charges proved erratic. Moments are Hirshfeld's, and in a host that is otherwise no magnet a small one on the cell alone may be an artefact. atoms_near lists those within 3.6 Å of the guest, by their x, y and z from it in Å. band is at the one k-point, and gives each image's distance of the guest from its start in Å, and its energy in eV. Of the other bands, an unfinished one was usually stopped as too high, so its top is no saddle, and one to no well ends under 0.05 eV below its top. band's_warnings are the program's own codes. estimated_change_at_a_relaxed_volume_eV comes from the pressures and the bulk modulus, and isn't included in any value.", "lab_check": "This missed its check. In 16 scored cases in glasses of metals alone, the main method's mean barrier was on average 48% from the measured activation energy of diffusion (Hahn et al., 1987; Dörner and Mehrer, 1991; Sharma et al., 1994; Faupel et al., 2003; Rigoni et al., 2024), and too low in all, where our mark was 20%. So these single hops' barriers and rates shouldn't be taken for those of long-range diffusion. Changes between guests in one glass were off by a mean of 0.18 eV, or 65% of their measured size, and 8 of the 8 over 0.3 eV had the right sign. Ag's mean barrier in CuZr was 32% over a doubtful measurement that we had set aside beforehand. No solution energy was checked.", "known_errors": "Sites differ, so in nitrides and carbides a case's mean solution energy has a standard error of about 0.24 eV (34% of its typical size), and its mean barrier one of 0.23 eV (18%). In other hosts those are 0.16 eV (26%) and 0.18 eV (16%). A missed path leaves a barrier too high, and a missed site leaves a solution energy too high and usually its barrier too low. A settling of the glass that no run exposed counts as binding, and leaves a solution energy too low. The later rounds of the search lowered the first round's top by over 0.1 eV in 161 of 791 voids. In 5% of hops the motion across the top is chiefly the host's, so the barrier of the guest's own step may differ. In 15 cases, a search twice as hard from another seed moved 90 solution energies by a mean of 0.24 eV (31% of their mean size): 22 down and 14 up by over 0.1 eV, and at worst by 2.0. It moved 88 barriers by a mean of 0.29 eV (22% of their mean size): 22 down and 24 up by over 0.1 eV, and at worst by 2.5. It moved those 15 cases' mean barriers by a mean of 0.16 eV (12% of their mean size). Going from the one k-point to the mesh moved 1309 barriers of voids and vacancies by a mean of 0.05 eV (5% of their mean size), and a 3×3×3 mesh then moved 16 voids' barriers by a mean of 0.02 eV (1% of their mean size). VASP's r²SCAN, on the same structures, differed from 23 barriers by a mean of 0.005 eV (0.5% of their mean size). The test of a top's order left 13 voids' barriers unchanged, 12 of them in metallic glasses. Three more, in trial cells of nitrides, gave no comparison, as the repeat found a lower start. No larger cell was tried.", "the_host": {"cells": "3 periodic cells with no surface, chosen from four or five for a low energy and no strong Bragg peak, though so small a cell can be partly ordered or demixed. Learned potentials quenched them from the melt (NEP89, under 1 GPa, at about 1 and 6 K/ps). The learned PET-MAD-S 1.6 annealed each briefly and kept whichever of 530 or more local disturbances, swaps of unlike atoms among them, lowered it, and r²SCAN relaxed it to about zero stress. Such a glass can still settle further, and a deposited film can be more porous, less pure or crystalline.", "atoms_in_a_cell": {"Cu": 50, "Zr": 50}, "in_r²SCAN_without_spin": {"density_g_cm3": 7.39, "one_cell's_rough_bulk_modulus_GPa": 120, "states_at_the_Fermi_level_per_eV_and_atom": 0.82}}, "over_the_voids": {"solution_energy_eV": {"count": 6, "mean": {"r²SCAN": 0.73, "PBEsol": 0.74, "RPBE": 0.69}, "r²SCAN's_range": [0.29, 1.16], "r²SCAN's_standard_error": 0.13, "methods'_agreement_beyond_0.05_eV": {"on_each_member's_sign": {"agree": 6, "disagree": 0}, "on_each_pair's_order": {"agree": 14, "disagree": 0, "too_close_to_tell": 1}}}, "barrier_eV": {"count": 6, "mean": {"r²SCAN": 0.7, "PBEsol": 0.66, "RPBE": 0.57}, "r²SCAN's_range": [0.38, 0.99], "r²SCAN's_standard_error": 0.09, "methods'_agreement_beyond_0.05_eV": {"on_each_member's_sign": {"agree": 6, "disagree": 0}, "on_each_pair's_order": {"agree": 12, "disagree": 2, "too_close_to_tell": 1}}}, "top_over_the_element_eV": {"count": 6, "mean": {"r²SCAN": 1.43, "PBEsol": 1.41, "RPBE": 1.26}, "r²SCAN's_range": [1.01, 1.6], "r²SCAN's_standard_error": 0.09, "methods'_agreement_beyond_0.05_eV": {"on_each_member's_sign": {"agree": 6, "disagree": 0}, "on_each_pair's_order": {"agree": 9, "disagree": 1, "too_close_to_tell": 5}}}}, "voids": [{"cell": 1, "solution_energy_eV": {"r²SCAN": 0.29, "PBEsol": 0.36, "RPBE": 0.23}, "barrier_eV": {"r²SCAN": 0.72, "PBEsol": 0.56, "RPBE": 0.53}, "top_over_the_element_eV": {"r²SCAN": 1.01, "PBEsol": 0.92, "RPBE": 0.77}, "end_over_start_eV": {"r²SCAN": -0.26, "PBEsol": -0.28, "RPBE": -0.3}, "log10_of_the_hop's_rate_per_s": {"100 °C": {"r²SCAN": 3.2, "PBEsol": 5.3, "RPBE": 5.7, "spread": 2.5}, "400 °C": {"r²SCAN": 7.8, "PBEsol": 9.0, "RPBE": 9.1, "spread": 1.3}}, "in_r²SCAN": {"start's_distance_from_the_void_Å": 3.1, "at_the_start": {"neighbours": {"Cu": {"count": 3, "shortest_Å": 2.33, "mean_Å": 2.52}, "Zr": {"count": 6, "shortest_Å": 2.7, "mean_Å": 2.85}}, "charge_e": 0.81, "volume_Å³": 3.1, "moment_μB": 0.0, "atoms_near": "Cu -1.08 0.22 -2.05; Cu 1.46 0.40 -2.02; Zr 1.02 -0.98 2.30; Zr -2.24 1.35 0.70; Cu -0.21 2.32 -1.41; Zr 1.99 1.86 0.31; Zr -0.29 -2.28 -1.65; Zr -1.76 -2.01 1.36; Zr 2.69 -1.48 -0.53; Zr -0.07 2.15 2.80"}, "host_atoms_displaced_over_1_Å_at_the_start": {"Cu": 1, "Zr": 2}, "rise_in_the_cell's_pressure_on_insertion_GPa": 1.0, "estimated_change_at_a_relaxed_volume_eV": {"solution_energy": -0.05, "barrier": 0.01}, "at_the_top": {"neighbours": {"Cu": {"count": 3, "shortest_Å": 2.31, "mean_Å": 2.4}, "Zr": {"count": 6, "shortest_Å": 2.67, "mean_Å": 2.86}}, "charge_e": 0.81, "volume_Å³": 3.0, "moment_μB": 0.0, "atoms_near": "Cu -2.02 -0.47 -1.03; Cu -0.56 1.86 -1.47; Cu 1.48 0.28 -1.96; Zr 2.01 1.72 0.39; Zr 0.92 -1.06 2.31; Zr -2.26 1.32 0.94; Zr -0.24 -2.33 -1.58; Zr -1.85 -2.05 1.37; Zr 2.67 -1.57 -0.36; Cu 0.01 3.51 0.43; Zr -0.02 2.05 2.92"}, "moving_most_across_the_top": "Cu, 2.3 Å from the guest", "at_the_end": {"neighbours": {"Cu": {"count": 6, "shortest_Å": 2.23, "mean_Å": 2.52}, "Zr": {"count": 5, "shortest_Å": 2.62, "mean_Å": 2.92}}, "charge_e": 0.81, "volume_Å³": 2.9, "moment_μB": 0.0}, "jump_Å": 2.36, "neighbours_left_behind": 4, "other_atoms_that_moved_over_1_Å": ["Cu 2.3"], "band": [[0.0, 0.0], [0.1, 0.29], [0.2, 0.66], [0.5, 0.56], [1.1, 0.54], [1.8, 0.48], [1.9, 0.58], [2.0, 0.52], [2.0, 0.43], [2.2, 0.18], [2.4, -0.29]], "other_bands'_tops_eV": ["0.99", "1.15", "1.20 (unfinished)", "1.23 (unfinished)", "1.40 (unfinished)"], "moved_with_spin": false, "rise_in_the_cell's_pressure_from_start_to_top_GPa": -0.12}}, {"cell": 1, "solution_energy_eV": {"r²SCAN": 1.16, "PBEsol": 1.19, "RPBE": 1.12}, "barrier_eV": {"r²SCAN": 0.38, "PBEsol": 0.35, "RPBE": 0.28}, "top_over_the_element_eV": {"r²SCAN": 1.54, "PBEsol": 1.53, "RPBE": 1.39}, "end_over_start_eV": {"r²SCAN": -0.17, "PBEsol": -0.15, "RPBE": -0.17}, "log10_of_the_hop's_rate_per_s": {"100 °C": {"r²SCAN": 7.7, "PBEsol": 8.2, "RPBE": 9.2, "spread": 1.5}, "400 °C": {"r²SCAN": 10.3, "PBEsol": 10.5, "RPBE": 11.1, "spread": 0.8}}, "in_r²SCAN": {"start's_distance_from_the_void_Å": 0.6, "at_the_start": {"neighbours": {"Cu": {"count": 5, "shortest_Å": 2.31, "mean_Å": 2.54}, "Zr": {"count": 5, "shortest_Å": 2.49, "mean_Å": 2.71}}, "charge_e": 0.8, "volume_Å³": 2.8, "moment_μB": 0.0, "atoms_near": "Cu -2.11 -0.92 -0.21; Cu -0.28 -1.17 -2.10; Cu 1.61 0.83 -1.70; Zr 1.70 -1.81 -0.18; Zr -1.04 1.42 1.77; Cu 0.37 2.61 -0.33; Zr -1.38 1.25 -1.90; Zr 2.27 1.22 1.07; Cu 0.97 -0.48 2.62; Zr -1.18 -1.88 2.15"}, "host_atoms_displaced_over_1_Å_at_the_start": {}, "rise_in_the_cell's_pressure_on_insertion_GPa": 0.87, "estimated_change_at_a_relaxed_volume_eV": {"solution_energy": -0.03, "barrier": -0.01}, "at_the_top": {"neighbours": {"Cu": {"count": 4, "shortest_Å": 2.3, "mean_Å": 2.39}, "Zr": {"count": 5, "shortest_Å": 2.57, "mean_Å": 2.85}}, "charge_e": 0.8, "volume_Å³": 2.9, "moment_μB": 0.0, "atoms_near": "Cu -0.78 1.58 1.49; Cu -1.20 -1.62 1.14; Cu 0.57 -1.71 -1.53; Cu 0.37 2.41 -0.78; Zr 2.13 1.20 0.78; Zr -1.96 -0.07 -1.69; Zr 1.54 -2.28 0.90; Zr 1.22 0.62 -2.78; Zr 0.76 -0.19 3.00"}, "moving_most_across_the_top": "Zr, 2.6 Å from the guest", "at_the_end": {"neighbours": {"Cu": {"count": 4, "shortest_Å": 2.23, "mean_Å": 2.51}, "Zr": {"count": 6, "shortest_Å": 2.61, "mean_Å": 2.82}}, "charge_e": 0.8, "volume_Å³": 2.9, "moment_μB": 0.0}, "jump_Å": 3.69, "neighbours_left_behind": 7, "other_atoms_that_moved_over_1_Å": ["Cu 1.7"], "band": [[0.0, 0.0], [0.2, 0.14], [0.7, 0.3], [1.4, 0.18], [1.9, 0.22], [2.6, 0.3], [2.9, 0.4], [3.1, 0.3], [3.3, 0.1], [3.5, -0.12], [3.7, -0.21]], "other_bands'_tops_eV": ["0.40", "0.73", "0.97 (unfinished)", "1.10 (unfinished)"], "proposed_paths_that_gave_no_band": 2, "moved_with_spin": false, "rise_in_the_cell's_pressure_from_start_to_top_GPa": 0.12}}, {"cell": 2, "solution_energy_eV": {"r²SCAN": 0.45, "PBEsol": 0.44, "RPBE": 0.41}, "barrier_eV": {"r²SCAN": 0.99, "PBEsol": 0.8, "RPBE": 0.77}, "top_over_the_element_eV": {"r²SCAN": 1.45, "PBEsol": 1.24, "RPBE": 1.18}, "end_over_start_eV": {"r²SCAN": 0.72, "PBEsol": 0.64, "RPBE": 0.61}, "log10_of_the_hop's_rate_per_s": {"100 °C": {"r²SCAN": -0.5, "PBEsol": 2.1, "RPBE": 2.5, "spread": 3.0}, "400 °C": {"r²SCAN": 5.7, "PBEsol": 7.2, "RPBE": 7.4, "spread": 1.7}}, "in_r²SCAN": {"start's_distance_from_the_void_Å": 0.5, "at_the_start": {"neighbours": {"Cu": {"count": 3, "shortest_Å": 2.34, "mean_Å": 2.54}, "Zr": {"count": 6, "shortest_Å": 2.64, "mean_Å": 2.82}}, "charge_e": null, "moment_μB": 0.0, "cell's_moment_μB": 1.6, "atoms_near": "Cu 0.31 -1.33 1.90; Cu -0.44 -0.81 -2.21; Zr 2.34 -1.02 -0.67; Zr -0.45 1.24 2.30; Zr -2.16 -1.58 -0.21; Cu 0.22 -2.85 -0.42; Zr 1.06 1.51 -2.24; Zr -2.01 1.87 -0.94; Zr 2.30 2.00 0.74; Cu 0.06 3.27 0.07; Cu -2.13 -0.92 2.36; Cu -3.14 1.13 1.22"}, "host_atoms_displaced_over_1_Å_at_the_start": {}, "rise_in_the_cell's_pressure_on_insertion_GPa": 0.71, "estimated_change_at_a_relaxed_volume_eV": {"solution_energy": -0.02, "barrier": 0.0}, "at_the_top": {"neighbours": {"Cu": {"count": 5, "shortest_Å": 2.23, "mean_Å": 2.44}, "Zr": {"count": 3, "shortest_Å": 2.6, "mean_Å": 2.83}}, "charge_e": 0.82, "volume_Å³": 3.1, "moment_μB": 0.0, "cell's_moment_μB": 1.1, "atoms_near": "Cu 1.70 -0.80 1.20; Cu -0.72 -1.95 0.80; Cu 0.72 1.87 -1.16; Zr -1.79 1.78 0.63; Cu -2.45 -0.72 -0.66; Cu 1.16 -2.43 -0.66; Zr -0.59 -0.64 -2.79; Zr 2.34 -0.38 -1.78; Cu -1.90 1.52 -2.01; Cu -1.11 -2.92 -1.45"}, "moving_most_across_the_top": "the guest", "at_the_end": {"neighbours": {"Cu": {"count": 7, "shortest_Å": 2.24, "mean_Å": 2.42}, "Zr": {"count": 3, "shortest_Å": 2.54, "mean_Å": 2.61}}, "charge_e": 0.8, "volume_Å³": 2.7, "moment_μB": 0.0, "cell's_moment_μB": 1.8}, "jump_Å": 3.85, "neighbours_left_behind": 6, "other_atoms_that_moved_over_1_Å": [], "band": [[0.0, 0.0], [0.2, 0.13], [0.4, 0.37], [0.8, 0.54], [1.4, 0.61], [2.3, 0.87], [2.9, 1.05], [3.4, 0.94], [3.7, 0.68], [3.8, 0.61], [3.9, 0.59]], "other_bands'_tops_eV": ["1.05", "1.09", "1.28 (unfinished)", "1.30 (unfinished)", "1.65 (unfinished)"], "moved_with_spin": false, "rise_in_the_cell's_pressure_from_start_to_top_GPa": 0.06}}, {"cell": 2, "solution_energy_eV": {"r²SCAN": 0.73, "PBEsol": 0.69, "RPBE": 0.63}, "barrier_eV": {"r²SCAN": 0.87, "PBEsol": 0.93, "RPBE": 0.79}, "top_over_the_element_eV": {"r²SCAN": 1.6, "PBEsol": 1.62, "RPBE": 1.42}, "end_over_start_eV": {"r²SCAN": 0.29, "PBEsol": 0.41, "RPBE": 0.36}, "log10_of_the_hop's_rate_per_s": {"100 °C": {"r²SCAN": 1.1, "PBEsol": 0.3, "RPBE": 2.2, "spread": 1.9}, "400 °C": {"r²SCAN": 6.6, "PBEsol": 6.2, "RPBE": 7.2, "spread": 1.0}}, "in_r²SCAN": {"start's_distance_from_the_void_Å": 0.3, "at_the_start": {"neighbours": {"Cu": {"count": 5, "shortest_Å": 2.3, "mean_Å": 2.57}, "Zr": {"count": 5, "shortest_Å": 2.63, "mean_Å": 2.88}}, "charge_e": 0.81, "volume_Å³": 3.0, "moment_μB": 0.0, "cell's_moment_μB": 2.4, "atoms_near": "Cu 0.92 -1.16 1.76; Cu -2.02 0.45 -1.03; Cu 0.31 -0.01 -2.30; Zr 1.66 1.99 -0.40; Zr -1.85 -0.43 1.88; Zr 1.01 -2.36 -0.85; Cu -1.55 2.38 0.38; Zr 0.21 2.05 2.21; Cu 2.94 -0.36 -0.65; Cu -1.43 -2.81 0.86; Zr -0.78 2.45 -2.21; Zr -2.07 -2.14 -1.80"}, "host_atoms_displaced_over_1_Å_at_the_start": {}, "rise_in_the_cell's_pressure_on_insertion_GPa": 0.71, "estimated_change_at_a_relaxed_volume_eV": {"solution_energy": -0.02, "barrier": -0.03}, "at_the_top": {"neighbours": {"Cu": {"count": 4, "shortest_Å": 2.31, "mean_Å": 2.61}, "Zr": {"count": 6, "shortest_Å": 2.67, "mean_Å": 2.82}}, "charge_e": null, "moment_μB": 0.0, "cell's_moment_μB": 1.5, "atoms_near": "Cu -0.52 -0.34 2.22; Cu -2.35 0.74 0.03; Zr -0.42 2.20 1.46; Zr 2.41 -0.04 -1.29; Zr -0.76 0.23 -2.64; Cu -0.38 2.55 -1.16; Zr 1.82 -1.75 1.28; Cu 2.10 1.18 1.54; Zr -2.02 -2.06 -0.32; Zr 0.68 -2.47 -1.67"}, "moving_most_across_the_top": "Cu, 2.3 Å from the guest", "at_the_end": {"neighbours": {"Cu": {"count": 2, "shortest_Å": 2.44, "mean_Å": 2.73}, "Zr": {"count": 9, "shortest_Å": 2.68, "mean_Å": 3.01}}, "charge_e": null, "moment_μB": 0.0, "cell's_moment_μB": 2.4}, "jump_Å": 3.37, "neighbours_left_behind": 8, "other_atoms_that_moved_over_1_Å": ["Cu 3.2"], "band": [[0.0, 0.0], [0.6, 0.15], [1.4, 0.35], [2.1, 0.77], [2.6, 0.88], [3.0, 0.84], [3.2, 0.78], [3.3, 0.76], [3.3, 0.62], [3.4, 0.52], [3.4, 0.41]], "other_bands'_tops_eV": ["0.89", "0.89", "0.89", "0.89", "1.54 (unfinished)"], "moved_with_spin": false, "rise_in_the_cell's_pressure_from_start_to_top_GPa": 0.38}}, {"cell": 3, "solution_energy_eV": {"r²SCAN": 0.77, "PBEsol": 0.86, "RPBE": 0.79}, "barrier_eV": {"r²SCAN": 0.72, "PBEsol": 0.85, "RPBE": 0.64}, "top_over_the_element_eV": {"r²SCAN": 1.5, "PBEsol": 1.71, "RPBE": 1.43}, "end_over_start_eV": {"r²SCAN": 0.35, "PBEsol": 0.46, "RPBE": 0.28}, "log10_of_the_hop's_rate_per_s": {"100 °C": {"r²SCAN": 3.1, "PBEsol": 1.4, "RPBE": 4.2, "spread": 2.8}, "400 °C": {"r²SCAN": 7.7, "PBEsol": 6.8, "RPBE": 8.3, "spread": 1.5}}, "in_r²SCAN": {"start's_distance_from_the_void_Å": 1.2, "at_the_start": {"neighbours": {"Cu": {"count": 5, "shortest_Å": 2.24, "mean_Å": 2.7}, "Zr": {"count": 6, "shortest_Å": 2.64, "mean_Å": 2.88}}, "charge_e": 0.81, "volume_Å³": 3.1, "moment_μB": 0.0, "cell's_moment_μB": 2.0, "atoms_near": "Cu -0.97 -0.38 1.99; Cu -0.72 1.73 -1.86; Zr 1.90 1.59 -0.92; Zr -0.84 -2.38 -1.13; Zr -2.50 1.19 0.21; Cu 1.52 -0.85 2.18; Cu -0.17 -2.57 1.31; Zr 2.27 -1.81 -0.25; Cu -1.92 -0.29 -2.22; Cu -0.35 3.03 0.26; Zr 0.94 -0.62 -2.87; Zr 1.37 1.86 2.06; Cu -2.78 -1.53 1.10; Cu -1.36 2.06 2.52"}, "host_atoms_displaced_over_1_Å_at_the_start": {"Cu": 1}, "rise_in_the_cell's_pressure_on_insertion_GPa": 1.08, "estimated_change_at_a_relaxed_volume_eV": {"solution_energy": -0.05, "barrier": -0.01}, "at_the_top": {"neighbours": {"Cu": {"count": 4, "shortest_Å": 2.16, "mean_Å": 2.41}, "Zr": {"count": 6, "shortest_Å": 2.51, "mean_Å": 2.94}}, "charge_e": null, "moment_μB": 0.0, "atoms_near": "Cu 0.43 2.03 -0.59; Cu -0.93 -0.82 -1.92; Zr 0.60 -2.36 0.62; Cu -2.14 1.23 -0.78; Cu 1.02 -0.01 2.39; Zr -1.27 1.32 1.87; Zr 2.34 -0.71 -1.49; Zr -2.56 -1.48 0.60; Zr 2.88 1.18 0.72; Cu -1.13 -1.31 2.83; Zr -0.17 1.27 -3.19; Cu 0.88 3.00 1.79"}, "moving_most_across_the_top": "Cu, 2.3 Å from the guest", "at_the_end": {"neighbours": {"Cu": {"count": 3, "shortest_Å": 2.27, "mean_Å": 2.37}, "Zr": {"count": 6, "shortest_Å": 2.59, "mean_Å": 2.92}}, "charge_e": null, "moment_μB": 0.0, "cell's_moment_μB": 0.7}, "jump_Å": 2.75, "neighbours_left_behind": 6, "other_atoms_that_moved_over_1_Å": ["Cu 2.2", "Cu 1.4", "Cu 1.4"], "band": [[0.0, 0.0], [0.2, 0.05], [0.6, 0.23], [0.9, 0.37], [1.2, 0.43], [1.5, 0.49], [1.9, 0.62], [2.0, 0.66], [2.3, 0.55], [2.5, 0.37], [2.8, 0.3]], "other_bands'_tops_eV": ["0.78", "0.79 (unfinished)", "0.79 (unfinished)", "1.25 (unfinished)", "1.37 (unfinished)"], "moved_with_spin": false, "rise_in_the_cell's_pressure_from_start_to_top_GPa": 0.12}}, {"cell": 3, "solution_energy_eV": {"r²SCAN": 0.97, "PBEsol": 0.93, "RPBE": 0.94}, "barrier_eV": {"r²SCAN": 0.52, "PBEsol": 0.48, "RPBE": 0.43}, "top_over_the_element_eV": {"r²SCAN": 1.49, "PBEsol": 1.41, "RPBE": 1.36}, "end_over_start_eV": {"r²SCAN": 0.2, "PBEsol": 0.19, "RPBE": 0.08}, "log10_of_the_hop's_rate_per_s": {"100 °C": {"r²SCAN": 5.9, "PBEsol": 6.4, "RPBE": 7.1, "spread": 1.2}, "400 °C": {"r²SCAN": 9.3, "PBEsol": 9.5, "RPBE": 9.9, "spread": 0.6}}, "in_r²SCAN": {"start's_distance_from_the_void_Å": 0.5, "at_the_start": {"neighbours": {"Cu": {"count": 3, "shortest_Å": 2.58, "mean_Å": 2.68}, "Zr": {"count": 7, "shortest_Å": 2.46, "mean_Å": 2.87}}, "charge_e": 0.79, "volume_Å³": 3.0, "moment_μB": 0.0, "cell's_moment_μB": 2.3, "atoms_near": "Zr 0.90 0.65 -2.19; Cu -0.52 2.43 -0.70; Zr -2.25 0.97 0.95; Zr 1.18 0.98 2.19; Cu 0.75 -1.93 -1.72; Zr 1.32 -2.17 0.93; Cu -1.93 0.76 -1.84; Zr -1.73 -2.20 -0.29; Zr -1.08 -1.48 2.79; Zr 3.44 -0.09 -0.34; Zr 2.08 2.93 -0.17"}, "host_atoms_displaced_over_1_Å_at_the_start": {}, "rise_in_the_cell's_pressure_on_insertion_GPa": 0.74, "estimated_change_at_a_relaxed_volume_eV": {"solution_energy": -0.03, "barrier": 0.01}, "at_the_top": {"neighbours": {"Cu": {"count": 4, "shortest_Å": 2.22, "mean_Å": 2.55}, "Zr": {"count": 7, "shortest_Å": 2.44, "mean_Å": 2.98}}, "charge_e": 0.8, "volume_Å³": 3.0, "moment_μB": 0.0, "cell's_moment_μB": 1.4, "atoms_near": "Cu -1.54 1.43 -0.72; Zr 2.25 0.62 -0.70; Cu 1.29 -1.97 -0.74; Zr -0.99 -2.23 0.80; Cu 0.42 2.53 0.24; Zr -1.29 1.17 2.09; Cu 0.22 1.48 -2.51; Zr -1.03 -1.22 -2.51; Cu 1.53 -0.60 -2.88; Zr 2.11 -1.80 1.88; Zr -3.31 -0.55 -0.42; Zr 1.89 1.12 2.65"}, "moving_most_across_the_top": "the guest", "at_the_end": {"neighbours": {"Cu": {"count": 4, "shortest_Å": 2.21, "mean_Å": 2.38}, "Zr": {"count": 5, "shortest_Å": 2.61, "mean_Å": 2.8}}, "charge_e": null, "moment_μB": 0.0, "cell's_moment_μB": 1.0}, "jump_Å": 2.28, "neighbours_left_behind": 5, "other_atoms_that_moved_over_1_Å": ["Zr 1.1"], "band": [[0.0, 0.0], [0.5, 0.08], [0.8, 0.18], [1.0, 0.39], [1.3, 0.52], [1.9, 0.36], [2.1, 0.27], [2.3, 0.16]], "other_bands'_tops_eV": ["0.52", "0.52", "0.52", "0.76 (unfinished)", "0.80 (unfinished)"], "moved_with_spin": false, "rise_in_the_cell's_pressure_from_start_to_top_GPa": -0.08}}], "run_times": ["a search for paths on the learned potential PET-MAD-S 1.6 (101 atoms): 2,933 s on 16 vCPUs (Intel Xeon).", "r²SCAN relaxations and elastic bands in our DFT code, for a guest in a void, 13 runs (101 atoms): 43 to 111 s each on one H100.", "searches for saddles and their ends with a learned potential, and not DFT, 6 runs (101 atoms): 34 to 114 s each on one shared H100.", "a search for paths on the learned potential PET-MAD-S 1.6 (101 atoms): 1,787 s on 4 vCPUs (AMD EPYC).", "searches for lower electronic states, and single points in r²SCAN, PBEsol and RPBE, in our DFT code, 7 runs (100 to 101 atoms): 48 to 358 s each on one H100.", "r²SCAN relaxation of an element's crystal in our DFT code (1 atoms): 8 s on 8 vCPUs (AMD EPYC).", "PBEsol relaxation of an element's crystal in our DFT code (1 atoms): 7 s on 8 vCPUs (AMD EPYC).", "RPBE relaxation of an element's crystal in our DFT code (1 atoms): 6 s on 8 vCPUs (AMD EPYC).", "searches for lower electronic states, and single points in r²SCAN, PBEsol and RPBE, in our DFT code, 2 runs (100 atoms): 63 to 140 s each on one H200."]}